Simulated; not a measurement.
{"formula": "AgBiW2O8", "space_group": "C2/m", "property": "barrier to an ion's migration", "of": {"ion": "Ag", "charge": 1, "mechanism": "interstitial", "path": "the easiest"}, "method": {"name": "r²SCAN in a supercell, on paths from nudged elastic bands in the learned potential PET-MAD", "program": "The DFT code, with UPET 0.3.1 and ASE 3.30 for the paths", "known_error": "For insulators' own interstitials we have compared only four barriers with measurements, and plain r²SCAN was 0.2 to 0.4 eV too low for F in three fluorites, and 0.06 for Ag in AgBr; the highest of those barriers is about 1.0 eV."}, "notes": ["The barrier is the least energy, above the lowest form of one isolated interstitial, at which the hops that were found join into an endless path. The energy to make the interstitial, its binding to other defects, and zero-point motion are left out.", "The supercell has 48 atoms and repeats every 8.0 Å, with the crystal's lattice held. The interstitial is made by adding Ag⁺, against a uniform background charge, so no polaron goes with it.", "The potential's own figures and the hops' lengths come from structures that the learned potential PET-MAD relaxed and DFT didn't. The potential was trained on r²SCAN, and has no notion of charge.", "Within one search, any second potential only recalculates the energies, with no atom moved, and its figures aren't given here.", "The search follows a limited number of forms and hops, and can miss a lower path.", "Fixed settings of the search for hops, unless a run says otherwise: BFGS relaxes the defect's forms to 0.015 eV/Å or for 150 steps, whichever comes first. Each hop is first relaxed halfway along, in up to 5 of the roomiest ways past the atoms in between. Only hops that may bear on a barrier, and a few more, get a band, by one of those ways. Another way gets one only if its middle lies below that band's top, so a lower way can be missed. A band starts with 5 to 9 images between its ends, and has springs of 1 eV/Å² and the improved tangent. FIRE moves it to 0.3 eV/Å or for 25 steps, and then, with its top image climbing and looser limits for the others, to 0.04 eV/Å or for 80 steps. A band that passes a resting place is split there. A top image that hasn't settled is then moved on its own, by BFGS. A hop is given up if its ends relax to other places, if over 0.12 eV/Å is left on its top image, or if an atom jumps over 2.2 Å between images. In a larger cell BFGS relaxes each form and saddle to 0.01 eV/Å or for 110 steps, with a saddle kept from moving along its unstable mode, or along its band if none is found. It counts as lost there if its fastest atom's distance to one of its 4 nearest neighbours changes by over 0.3 Å. Any band still running 120 minutes into the search is stopped, and so is any relaxation at 180 minutes.", "Fixed settings of the denser bands in PET-MAD: up to 12 hops that still have no saddle, and may decide the easiest path or the barrier that was asked for, get such bands from two starts, and keep the lower. Those have 7 to 35 images between their ends, whatever number the run has set, and springs of 5 eV/Å². FIRE moves them whole for up to 250 steps, and only then do their top images climb, by BFGS. They are given up 220 minutes into the search, and in this potential the search's other two limits on time are 180 minutes longer than usual.", "Fixed settings of DFT's correction of a hop: it takes up to 10 quasi-Newton steps, which start from the potential's force constants and move no atom over 0.2 Å. They end once the next is predicted to change the energy by under 0.02 eV, or 0.06 after the last that is allowed, and that change is added. A saddle whose first forces reach 0.15 eV/Å (rms) is also tested by a step off it, if any step is left.", "The values leave out spin–orbit coupling.", "The remaining notes are on the crystal's structure and ground state.", "r²SCAN puts Cu's and Ag's filled d levels too high, so such a compound's gap is typically 0.8 to 1.5 eV too narrow, and can close.", "With spin–orbit coupling a gap in r²SCAN is usually too narrow, so it needn't be nearer the real one than the gap without."], "caution": "Some of these results are doubtful; see the notes after them.", "values": {"barrier_eV": 1.78, "path_crosses_the_crystal": "along c", "hops_calculated_in_DFT": [{"between": "form A and form B", "length_Å": 3.3, "saddle_above_the_lowest_form_eV": 1.7}, {"between": "form A and form B", "atoms_move_by_Å": [2.26, 2.14], "saddle_above_the_lowest_form_eV": 1.74}, {"between": "form B and form B", "length_Å": 1.42, "direction": "along [102]", "saddle_above_the_lowest_form_eV": 1.78}, {"between": "form A and form B", "atoms_move_in_step": false, "atoms_move_by_Å": [3.64, 2.14], "saddle_above_the_lowest_form_eV": 1.79}, {"between": "form B and form C", "length_Å": 3.46, "direction": "along ⟨1 2 −2⟩", "saddle_above_the_lowest_form_eV": 1.96}, {"between": "form B and form C", "length_Å": 4.15, "direction": "along ⟨110⟩", "saddle_above_the_lowest_form_eV": 2.01}], "energy_above_the_lowest_form_eV": {"form A": 0.0, "form B": 1.7}, "neighbours_of_the_moving_ion": {"at_the_limiting_saddle": "2 O at 2.11 Å, 4 more O at 2.59 Å and 2 Bi at 2.74 Å", "nearest_other_atom_there": "Ag at 3.01 Å", "nearest_O_there_had_they_not_moved": "1.61 Å"}, "by_the_learned_potential_alone": {"barrier_without_size_correction_eV": null, "energies_along_the_limiting_hop_without_size_correction_eV": [1.64, 1.66, 1.69, 1.7, 1.69, 1.65, 1.63], "limiting_hop_bows_by_Å": 0.0}}, "structure": {"cell": {"a": 10.181, "b": 11.058, "c": 7.271, "beta": 128.21}, "sites": [["Ag", "4i", 0.1973, 0, 0.5128], ["Bi", "4g", 0, 0.2147, 0], ["W", "4h", 0, 0.3412, 0.5], ["W", "4i", 0.2838, 0, 0.0199], ["O", "4i", 0.0596, 0, 0.8402], ["O", "4i", 0.4798, 0, 0.66], ["O", "8j", 0.0547, 0.2437, 0.3631], ["O", "8j", 0.1732, 0.3752, 0.0956], ["O", "8j", 0.2231, 0.3789, 0.7644]], "relaxed_in": "r²SCAN", "starting_structure": "a calculated one from the Materials Project"}, "ground_state": {"method": "r²SCAN", "program": "dft", "energy_above_hull_meV_per_atom": 0, "magnetic_order": "none"}, "notes_on_the_results": {"notes": ["As the potential relaxes it in this supercell, without DFT, the interstitial can rest in several forms. Form A is at (0.50, 0.42, 0.50), with 4 O at 2.32 to 2.42 Å, 2 more O at 2.81 Å, 3 W at 3.05 to 3.15 Å and 2 Ag at 2.66 Å. Form B, which is 1.64 eV higher, is at (0.06, 0.00, 0.12), with 4 O at 2.06 to 2.32 Å, 2 Bi at 2.79 Å, 2 W at 2.98 to 3.20 Å and 1 Ag at 2.62 Å. Form C, which is 1.85 eV higher, is at (0.32, 0.28, 0.09), with 5 O at 2.22 to 2.42 Å, 1 more O at 2.66 Å, 2 W at 2.73 to 2.77 Å and 2 Bi at 2.76 to 3.15 Å.", "The path passes a resting place that DFT didn't calculate, and that the potential, on a structure that it alone relaxed, puts within 0.22 eV of the lowest form. If DFT had it lower than that form, the barrier would be higher by the difference.", "The barrier isn't corrected for the strain between the defect and its periodic copies, which is often worth 0.1 eV. The potential's correction, from a cell of 288 atoms (15.0 Å), wasn't applied, since not every form and saddle could be followed into that cell.", "On the potential's interstitial and saddle, r²SCAN found forces of 0.13 eV/Å (rms). Relaxing them in r²SCAN moved atoms by up to 0.07 Å. That took 1 step for the interstitial and 1 step for the saddle.", "Of 12 candidate hops, the potential has a finished band for 10. The search dropped 1 of the 12 beforehand, for lying over about 5 eV halfway or for sliding to another resting place. With no correction for the cell's size, it has the limiting hop's top at 1.70 eV. The lowest hop that this calculation left to the potential is one from form C to form C, of 1.42 Å, with its top at 1.96 eV. Those with no finished band include one from form A to form A, of 1.76 Å along b, whose roughly relaxed middle lies at 0.82 eV.", "Joining hops into one network in all three directions takes 2.01 eV, by a calculation that rests partly on structures which only the potential relaxed. As the potential relaxes it, the path of the 2.01 eV hop bows 2.9 Å, so there may be other ways between its ends, which weren't followed.", "The potential's own barrier has no value, since the interstitial's forms shift against each other by 0.41 eV between supercells of 48 and 288 atoms. Taken as they stand, its energies give 1.70 eV in this supercell."]}, "run_times": {"this_property": ["The learned potential PET-MAD, relaxations and nudged elastic bands for an interstitial's hops, then single points of the smaller cell in PET-OMat (49 atoms, at least 10 paths, minima and saddles relaxed again with 289 atoms): 57 min on 16 vCPUs (AMD EPYC).", "The learned potential PET-MAD, finite-difference Hessian to precondition DFT's steps, 8 runs (49 atoms): 31 to 50 s each on 4 vCPUs (AMD EPYC), summing to 5.5 min.", "r²SCAN single point, 17 runs (49 atoms, 1 k-point, charged cell): 12 to 31 s each on 4 vCPUs (Intel Xeon), summing to 7.0 min.", "Together these used 16 vCPU-hours."]}}